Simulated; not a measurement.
{"formula": "Ca4YO(BO3)3", "space_group": "Cm", "property": "shifts of the vibrations at Γ with pressure", "method": {"name": "harmonic modes at Γ, from force constants by perturbation theory in r²SCAN, in cells with 2% less and more volume, with the shape and atoms relaxed", "program": "The DFT code, with our own scripts for the modes and their slopes", "known_error": "In our tests on 14 insulators without moments, half of 62 measured slopes, all under 10 cm⁻¹ per GPa, were met within 0.4, and nine in ten within 1.1."}, "notes": ["A Grüneisen parameter is −d ln ν/d ln V, and a slope is that times the frequency over the bulk modulus, both at zero pressure and 0 K.", "In our tests, two codes' Grüneisen parameters differed by up to 0.15 for lines above 170 cm⁻¹, and mostly by up to 0.4 for those from 90 to 150, and none under 90 was compared. For a line near 90 cm⁻¹ that pressure softens fast, they were −5.9 and −4.4.", "Polar modes are taken at their transverse frequencies.", "The cell's angles change too, so the axes' changes needn't add up to the volume's.", "The remaining notes are on the crystal's structure and ground state.", "The gap in r²SCAN is typically 20 to 30% too narrow, by our tests."], "structure": {"cell": {"a": 8.056, "b": 15.989, "c": 3.524, "beta": 101.22}, "sites": [["Ca", "4b", 0, 0.1121, 0], ["Ca", "4b", 0.1206, 0.317, 0.326], ["Y", "2a", 0.3615, 0, 0.6756], ["B", "2a", 0.7316, 0, 0.3722], ["B", "4b", 0.3081, 0.194, 0.7538], ["O", "2a", 0.1898, 0, 0.0958], ["O", "2a", 0.557, 0, 0.2762], ["O", "4b", 0.1494, 0.1729, 0.5569], ["O", "4b", 0.3179, 0.4254, 0.4201], ["O", "4b", 0.3297, 0.2684, 0.9514], ["O", "4b", 0.4442, 0.1411, 0.7492]], "relaxed_in": "r²SCAN", "starting_structure": "a calculated one from the Materials Project"}, "values": {"highest_mode_slope_cm-1_per_GPa": 5.2, "highest_mode_gruneisen_parameter": 0.42, "least_gruneisen_parameter_of_modes_from_50_cm-1": -0.4, "modes": [{"frequency_cm-1": 61, "symmetry": "A″", "allowed_in": "Raman and infrared", "gruneisen_parameter": 0.0, "slope_cm-1_per_GPa": 0.0, "kinetic_energy_and_motion": "O 53%, Ca 30%, Y 17%"}, {"frequency_cm-1": 105, "symmetry": "A′", "allowed_in": "Raman and infrared", "gruneisen_parameter": 0.1, "slope_cm-1_per_GPa": 0.1, "kinetic_energy_and_motion": "O 44%, Ca 34%, Y 19%"}, {"frequency_cm-1": 106, "symmetry": "A″", "allowed_in": "Raman and infrared", "gruneisen_parameter": -0.3, "slope_cm-1_per_GPa": -0.3, "kinetic_energy_and_motion": "Ca 60%, O 38%"}, {"frequency_cm-1": 121, "symmetry": "A′", "allowed_in": "Raman and infrared", "gruneisen_parameter": 0.4, "slope_cm-1_per_GPa": 0.4, "kinetic_energy_and_motion": "Y 44%, Ca 39%, O 17%"}, {"frequency_cm-1": 133, "symmetry": "A′", "allowed_in": "Raman and infrared", "gruneisen_parameter": -0.4, "slope_cm-1_per_GPa": -0.5, "kinetic_energy_and_motion": "O 44%, Ca 38%"}, {"frequency_cm-1": 139, "symmetry": "A″", "allowed_in": "Raman and infrared", "gruneisen_parameter": 1.0, "slope_cm-1_per_GPa": 1.2, "kinetic_energy_and_motion": "Ca 53%, O 40%"}, {"frequency_cm-1": 144, "symmetry": "A″", "allowed_in": "Raman and infrared", "gruneisen_parameter": 1.1, "slope_cm-1_per_GPa": 1.4, "kinetic_energy_and_motion": "Ca 58%, O 42%"}, {"frequency_cm-1": 170, "symmetry": "A′", "allowed_in": "Raman and infrared", "gruneisen_parameter": 1.13, "slope_cm-1_per_GPa": 1.8, "kinetic_energy_and_motion": "Ca 43%, Y 42%"}, {"frequency_cm-1": 175, "symmetry": "A′", "allowed_in": "Raman and infrared", "gruneisen_parameter": 0.86, "slope_cm-1_per_GPa": 1.4, "kinetic_energy_and_motion": "O 61%, Ca 35%"}, {"frequency_cm-1": 176, "symmetry": "A″", "allowed_in": "Raman and infrared", "gruneisen_parameter": 0.99, "slope_cm-1_per_GPa": 1.6, "kinetic_energy_and_motion": "O 58%, Y 30%"}, {"frequency_cm-1": 200, "symmetry": "A″", "allowed_in": "Raman and infrared", "gruneisen_parameter": 1.46, "slope_cm-1_per_GPa": 2.7, "kinetic_energy_and_motion": "Ca 69%, O 22%"}, {"frequency_cm-1": 213, "symmetry": "A″", "allowed_in": "Raman and infrared", "gruneisen_parameter": 0.71, "slope_cm-1_per_GPa": 1.4, "kinetic_energy_and_motion": "O 55%, Ca 35%"}, {"frequency_cm-1": 239, "symmetry": "A″", "allowed_in": "Raman and infrared", "gruneisen_parameter": 1.05, "slope_cm-1_per_GPa": 2.3, "kinetic_energy_and_motion": "O 65%, Ca 24%; shifts BO₃ groups"}, {"frequency_cm-1": 245, "symmetry": "A′", "allowed_in": "Raman and infrared", "gruneisen_parameter": 2.56, "slope_cm-1_per_GPa": 5.7, "kinetic_energy_and_motion": "O 51%, Ca 39%"}, {"frequency_cm-1": 247, "symmetry": "A″", "allowed_in": "Raman and infrared", "gruneisen_parameter": 2.29, "slope_cm-1_per_GPa": 5.2, "kinetic_energy_and_motion": "O 56%, Ca 32%"}, {"frequency_cm-1": 252, "symmetry": "A′", "allowed_in": "Raman and infrared", "gruneisen_parameter": 1.67, "slope_cm-1_per_GPa": 3.9, "kinetic_energy_and_motion": "O 74%, Ca 18%"}, {"frequency_cm-1": 255, "symmetry": "A′", "allowed_in": "Raman and infrared", "gruneisen_parameter": 2.88, "slope_cm-1_per_GPa": 6.7, "kinetic_energy_and_motion": "O 68%; stretches Y–O"}, {"frequency_cm-1": 262, "symmetry": "A′", "allowed_in": "Raman and infrared", "gruneisen_parameter": 2.35, "slope_cm-1_per_GPa": 5.6, "kinetic_energy_and_motion": "O 56%, Ca 39%"}, {"frequency_cm-1": 271, "symmetry": "A″", "allowed_in": "Raman and infrared", "gruneisen_parameter": 2.21, "slope_cm-1_per_GPa": 5.5, "kinetic_energy_and_motion": "O 81%, Ca 17%; turns BO₃ groups"}, {"frequency_cm-1": 283, "symmetry": "A′", "allowed_in": "Raman and infrared", "gruneisen_parameter": 2.24, "slope_cm-1_per_GPa": 5.8, "kinetic_energy_and_motion": "Ca 61%, O 34%"}, {"frequency_cm-1": 296, "symmetry": "A″", "allowed_in": "Raman and infrared", "gruneisen_parameter": 1.71, "slope_cm-1_per_GPa": 4.6, "kinetic_energy_and_motion": "O 65%, Ca 29%"}, {"frequency_cm-1": 301, "symmetry": "A′", "allowed_in": "Raman and infrared", "gruneisen_parameter": 1.41, "slope_cm-1_per_GPa": 3.9, "kinetic_energy_and_motion": "O 49%, Ca 43%"}, {"frequency_cm-1": 302, "symmetry": "A″", "allowed_in": "Raman and infrared", "gruneisen_parameter": 2.35, "slope_cm-1_per_GPa": 6.5, "kinetic_energy_and_motion": "O 66%, Ca 27%"}, {"frequency_cm-1": 305, "symmetry": "A′", "allowed_in": "Raman and infrared", "gruneisen_parameter": 1.45, "slope_cm-1_per_GPa": 4.0, "kinetic_energy_and_motion": "O 41%, Ca 36%, Y 17%"}, {"frequency_cm-1": 305, "symmetry": "A″", "allowed_in": "Raman and infrared", "gruneisen_parameter": 1.57, "slope_cm-1_per_GPa": 4.4, "kinetic_energy_and_motion": "Ca 51%, O 37%"}, {"frequency_cm-1": 310, "symmetry": "A′", "allowed_in": "Raman and infrared", "gruneisen_parameter": 2.14, "slope_cm-1_per_GPa": 6.1, "kinetic_energy_and_motion": "O 73%, Ca 21%"}, {"frequency_cm-1": 311, "symmetry": "A″", "allowed_in": "Raman and infrared", "gruneisen_parameter": 2.0, "slope_cm-1_per_GPa": 5.7, "kinetic_energy_and_motion": "O 73%, Ca 24%; turns BO₃ groups"}, {"frequency_cm-1": 321, "symmetry": "A′", "allowed_in": "Raman and infrared", "gruneisen_parameter": 2.1, "slope_cm-1_per_GPa": 6.2, "kinetic_energy_and_motion": "O 59%, Ca 33%"}, {"frequency_cm-1": 328, "symmetry": "A″", "allowed_in": "Raman and infrared", "gruneisen_parameter": 2.26, "slope_cm-1_per_GPa": 6.8, "kinetic_energy_and_motion": "O 57%, Ca 38%"}, {"frequency_cm-1": 338, "symmetry": "A′", "allowed_in": "Raman and infrared", "gruneisen_parameter": 1.62, "slope_cm-1_per_GPa": 5.0, "kinetic_energy_and_motion": "O 67%, Ca 27%"}, {"frequency_cm-1": 373, "symmetry": "A′", "allowed_in": "Raman and infrared", "gruneisen_parameter": 1.65, "slope_cm-1_per_GPa": 5.6, "kinetic_energy_and_motion": "O 94%; stretches Y–O"}, {"frequency_cm-1": 380, "symmetry": "A″", "allowed_in": "Raman and infrared", "gruneisen_parameter": 1.37, "slope_cm-1_per_GPa": 4.8, "kinetic_energy_and_motion": "O 84%"}, {"frequency_cm-1": 461, "symmetry": "A′", "allowed_in": "Raman and infrared", "gruneisen_parameter": 1.35, "slope_cm-1_per_GPa": 5.7, "kinetic_energy_and_motion": "O 93%; stretches Y–O"}, {"frequency_cm-1": 590, "symmetry": "A″", "allowed_in": "Raman and infrared", "gruneisen_parameter": 0.34, "slope_cm-1_per_GPa": 1.8, "kinetic_energy_and_motion": "O 90%; bends BO₃ groups"}, {"frequency_cm-1": 597, "symmetry": "A″", "allowed_in": "Raman and infrared", "gruneisen_parameter": 0.42, "slope_cm-1_per_GPa": 2.3, "kinetic_energy_and_motion": "O 90%; bends BO₃ groups"}, {"frequency_cm-1": 602, "symmetry": "A′", "allowed_in": "Raman and infrared", "gruneisen_parameter": 0.26, "slope_cm-1_per_GPa": 1.5, "kinetic_energy_and_motion": "O 89%; bends BO₃ groups"}, {"frequency_cm-1": 609, "symmetry": "A′", "allowed_in": "Raman and infrared", "gruneisen_parameter": 0.56, "slope_cm-1_per_GPa": 3.1, "kinetic_energy_and_motion": "O 91%; bends BO₃ groups"}, {"frequency_cm-1": 623, "symmetry": "A″", "allowed_in": "Raman and infrared", "gruneisen_parameter": 0.52, "slope_cm-1_per_GPa": 3.0, "kinetic_energy_and_motion": "O 93%; bends BO₃ groups"}, {"frequency_cm-1": 631, "symmetry": "A′", "allowed_in": "Raman and infrared", "gruneisen_parameter": 0.39, "slope_cm-1_per_GPa": 2.2, "kinetic_energy_and_motion": "O 89%; bends BO₃ groups"}, {"frequency_cm-1": 738, "symmetry": "A′", "allowed_in": "Raman and infrared", "gruneisen_parameter": -0.11, "slope_cm-1_per_GPa": -0.7, "kinetic_energy_and_motion": "B 79%, O 21%; bends BO₃ groups"}, {"frequency_cm-1": 745, "symmetry": "A″", "allowed_in": "Raman and infrared", "gruneisen_parameter": -0.07, "slope_cm-1_per_GPa": -0.5, "kinetic_energy_and_motion": "B 80%, O 20%; bends BO₃ groups"}, {"frequency_cm-1": 747, "symmetry": "A′", "allowed_in": "Raman and infrared", "gruneisen_parameter": -0.03, "slope_cm-1_per_GPa": -0.2, "kinetic_energy_and_motion": "B 78%, O 21%; bends BO₃ groups"}, {"frequency_cm-1": 937, "symmetry": "A″", "allowed_in": "Raman and infrared", "gruneisen_parameter": 0.45, "slope_cm-1_per_GPa": 3.9, "kinetic_energy_and_motion": "O 99%; stretches B–O symmetrically"}, {"frequency_cm-1": 940, "symmetry": "A′", "allowed_in": "Raman and infrared", "gruneisen_parameter": 0.45, "slope_cm-1_per_GPa": 3.9, "kinetic_energy_and_motion": "O 99%; stretches B–O symmetrically"}, {"frequency_cm-1": 951, "symmetry": "A′", "allowed_in": "Raman and infrared", "gruneisen_parameter": 0.53, "slope_cm-1_per_GPa": 4.6, "kinetic_energy_and_motion": "O 100%; stretches B–O symmetrically"}, {"frequency_cm-1": 1231, "symmetry": "A′", "allowed_in": "Raman and infrared", "gruneisen_parameter": 0.57, "slope_cm-1_per_GPa": 6.5, "kinetic_energy_and_motion": "B 75%, O 25%; stretches B–O antisymmetrically"}, {"frequency_cm-1": 1259, "symmetry": "A″", "allowed_in": "Raman and infrared", "gruneisen_parameter": 0.46, "slope_cm-1_per_GPa": 5.3, "kinetic_energy_and_motion": "B 75%, O 25%; stretches B–O antisymmetrically"}, {"frequency_cm-1": 1272, "symmetry": "A′", "allowed_in": "Raman and infrared", "gruneisen_parameter": 0.51, "slope_cm-1_per_GPa": 6.0, "kinetic_energy_and_motion": "B 73%, O 27%; stretches B–O antisymmetrically"}, {"frequency_cm-1": 1293, "symmetry": "A″", "allowed_in": "Raman and infrared", "gruneisen_parameter": 0.51, "slope_cm-1_per_GPa": 6.0, "kinetic_energy_and_motion": "B 75%, O 25%; stretches B–O antisymmetrically"}, {"frequency_cm-1": 1316, "symmetry": "A′", "allowed_in": "Raman and infrared", "gruneisen_parameter": 0.54, "slope_cm-1_per_GPa": 6.5, "kinetic_energy_and_motion": "B 72%, O 28%; stretches B–O antisymmetrically"}, {"frequency_cm-1": 1356, "symmetry": "A″", "allowed_in": "Raman and infrared", "gruneisen_parameter": 0.42, "slope_cm-1_per_GPa": 5.2, "kinetic_energy_and_motion": "B 70%, O 29%; stretches B–O antisymmetrically"}], "bulk_modulus_GPa": 109, "percent_change_of_axes_for_1_percent_of_volume": {"a": 0.31, "b": 0.33, "c": 0.37}}, "ground_state": {"method": "r²SCAN", "program": "dft", "energy_above_hull_meV_per_atom": 2, "magnetic_order": "none"}, "notes_on_the_results": {"notes": ["A separate calculation of its harmonic spectrum, by frozen waves, found no imaginary mode at its own wavevectors."]}, "run_times": {"this_property": ["r²SCAN relaxation in a fixed cell, 7 runs (18 atoms, 192 k-points): from 19 s (3 steps) to 37 s (5 steps) on 16 vCPUs (AMD EPYC), summing to 3.4 min.", "r²SCAN DFPT Γ-point phonons with their ground state, 3 runs (18 atoms, 48 k-points): 28 to 78 s each on 16 vCPUs, summing to 2.5 min.", "Together these used 94 vCPU-minutes."]}}